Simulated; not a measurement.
{"formula": "La4Ge5Si2", "space_group": "P2/m", "property": "optical response and colour of a metal", "method": {"name": "r²SCAN", "program": "dft", "known_error": "In our tests on 21 metals, its reflectance near 633 nm missed the measured one by 4 percentage points in the median, but by 19 to 28 in copper, TiN and AuAl₂, and in an earlier test by 38 in VN."}, "notes": ["The spectrum is that of independent particles, without local fields or spin–orbit coupling. The free electrons' damping isn't calculated, but taken as 0.1 eV. The transitions between bands are smeared by 0.1 eV, and their lifetimes, which would smooth peaks and dips, are left out.", "A reflectance is a flat surface's at normal incidence, and the colour is that of its mirror reflection in daylight. They and ε are means over polarisations. The film is free-standing and has that mean ε, and the sunlight is AM1.5G. The sphere is far smaller than the wavelength, and a value for a range is a mean over photon energy. The dip is the lowest clear local minimum from 390 to 750 nm, and its place is only rough.", "r²SCAN misplaces the f levels of La, so the transitions from or to them are unreliable.", "The lowest plasmon is taken as the first energy at which ε₁ rises through zero with an ε₂ under 2, or under 5 if that zero is sharp. The strongest peak of energy loss can lie far higher. Over 8 eV ε₁ often grazes zero, so the plasmon can be many eV wide, and another zero could have counted. Its energy hasn't been tested against measurement."], "values": {"unscreened_plasma_energy_of_free_electrons_eV": 3.2, "least_unscreened_plasma_energy_over_polarisations_eV": 2.6, "polarisation_of_plasmon_and_onset": "in the direction in which the crystal conducts best", "lowest_plasmon_eV": 13.66, "interband_onset_eV": null, "reflectance_percent": {"450 nm": 47, "550 nm": 50, "633 nm": 55, "650 nm": 56}, "permittivity_at_633_nm": {"ε1": -3.8, "ε2": 19}, "dip_in_reflectance": {"wavelength_nm": 460, "reflectance_percent": 47}, "interband_ε2": {"0.5 eV": 61, "0.75 eV": 42, "1 eV": 36, "1.25 eV": 35, "1.5 eV": 28, "2 eV": 18, "3 eV": 15, "5 eV": 8.1}, "plasmonic_quality_−ε1/ε2_at_633_nm": 0.2, "colour_CIELAB": {"L*": 76, "a*": 3, "b*": 4, "C*": 5}, "sunlight_absorbed_by_an_opaque_piece_percent": 43, "daylight_through_a_10_nm_film_percent": 27, "width_of_hyperbolic_range_eV": 0.0, "absorption_of_a_small_sphere_in_water_um2_per_um3": {"400 to 700 nm": 15, "700 to 1350 nm": 5.0}, "mean_interband_ε2_from_800_to_2500_nm": 38}, "structure": {"cell": {"a": 7.125, "b": 4.519, "c": 8.154, "beta": 90.17}, "sites": [["La", "2m", 0.2488, 0, 0.6217], ["La", "2m", 0.2674, 0, 0.1309], ["Ge", "1b", 0, 0.5, 0], ["Ge", "2n", 0.0668, 0.5, 0.3498], ["Ge", "2n", 0.3862, 0.5, 0.8754], ["Si", "2n", 0.4121, 0.5, 0.3767]], "relaxed_in": "r²SCAN", "starting_structure": "a calculated one from the Alexandria database"}, "ground_state": {"method": "r²SCAN", "program": "dft", "energy_above_hull_meV_per_atom": 24, "magnetic_order": "none"}, "notes_on_the_results": {"notes": ["The free electrons' plasma energy is 3.20 eV (4.0 at 36° from c, 2.9 at 36° from a and 2.6 along b). The plasmon is given for light polarised in the direction in which the crystal conducts best. With the transitions between bands, the lowest plasmon lies at 13.66 eV, where that polarisation's ε₁ rises through zero and ε₂, with the free electrons' part, is 0.33.", "For light polarised in the direction in which the crystal conducts best, the ε₂ of the transitions between bands is already over 1 at 0.3 eV, the lowest energy that is looked at, so no onset is given. A clear window, in which it stays under 1 just above the plasmon, is looked for only where the plasmon lies under 5 eV.", "At 633 nm, by axis, ε is −9.8 + 24i at 19° from c, −1.3 + 23i at 19° from a and −0.27 + 11i along b. Depending on the polarisation, the reflectance runs from 44 to 65%, a contrast of 21 points.", "The absorption of a small sphere of it in water has no strong, clear peak between 0.5 and 5 eV, but rises to 64 μm² per μm³ by 5 eV. The sphere's plasmon needs ε₁ near −3.5 and a small ε₂.", "From 1.98 eV to 4.43 eV, ε₁ is negative for one polarisation and positive for another, and that is the widest of several such stretches. But to count as hyperbolic it has to be larger in size than ε₂ in both, and no such range is 0.05 eV wide. Within that stretch it comes nearest at 2.28 eV, where ε is −6.6 + 17i at 34° from c and 3.4 + 9.3i along b."]}, "run_times": {"this_property": ["r²SCAN single point with independent-particle optics (11 atoms, 216 k-points, 184 bands, k·p interpolation between the k-points): 41 s on 16 vCPUs (AMD EPYC)."]}}